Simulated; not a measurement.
{"formula": "BiGaTe", "space_group": "Cm", "property": "spin–orbit splittings at the band edges", "method": {"name": "r²SCAN with spin–orbit coupling", "program": "dft", "known_error": "In our tests on 11 semiconductors with no atom heavier than tellurium, r²SCAN's split-off energies were typically 5% under the measured ones (in Carrier and Wei, arXiv:cond-mat/0403409), while its gaps are usually too narrow, and its spin splittings have had only one test against measurement (Sakano et al., arXiv:1205.3005)."}, "notes": ["The bands, and so the gap, were made self-consistent with spin–orbit coupling, with no atom moved.", "Coordinates of k are in the reciprocal axes of the conventional cell.", "The remaining notes are on the crystal's structure and ground state.", "The ground state's two gaps alone don't show whether spin–orbit coupling has inverted the bands.", "Without spin–orbit coupling, the gap in r²SCAN+rVV10 of a compound of Pb, Bi or Po can be far wider than the real one, as it is in PbTe and Bi₂Te₃.", "With spin–orbit coupling a gap in r²SCAN+rVV10 is usually too narrow, unless the bands are inverted, so it needn't be nearer the real one than the gap without."], "caution": "Some of these results are doubtful; see the notes after them.", "values": {"r²SCAN_gap_without_the_coupling_eV": 1.24, "r²SCAN_gap_with_the_coupling_eV": 0.63, "valence_top_at": "near k = (1.12, 0, −0.42)", "conduction_bottom_at": "near k = (0.5, 0, −0.54)", "valence_spin_splitting_meV": 97, "valence_spin_splitting_coefficient_α_eV_Å": 1.3, "conduction_spin_splitting_meV": 300}, "structure": {"cell": {"a": 16.307, "b": 4.151, "c": 6.856, "beta": 115.49}, "sites": [["Bi", "2a", 0, 0, 0], ["Bi", "2a", 0.4931, 0, 0.678], ["Ga", "2a", 0.1836, 0, 0.2512], ["Ga", "2a", 0.674, 0, 0.7872], ["Te", "2a", 0.2502, 0, 0.6809], ["Te", "2a", 0.7798, 0, 0.2101]], "relaxed_in": "r²SCAN+rVV10", "starting_structure": "a calculated one from the Alexandria database"}, "ground_state": {"method": "r²SCAN+rVV10", "program": "dft", "energy_above_hull_meV_per_atom": 52, "magnetic_order": "none"}, "notes_on_the_results": {"notes": ["In so narrow a gap the coupling may have inverted the bands, which this calculation doesn't check.", "Without the coupling, neither edge is a threefold level that lies clear of the other bands, so no split-off energy is given.", "Spins at the valence edge: the band's two branches lie 97 meV apart. The edge lies 0.111 Å⁻¹ from the zone-boundary point k = (1, 0, −0.5), where time reversal makes them meet, and 44 meV higher than the band there. Near that point they part by 2αk, with a linear coefficient α of 1.32 eV Å along [0 1 0], 0.69 roughly along [0 0 1], and next to nothing at right angles to both. The edge's offset is partly in a direction with less splitting, and parts the levels only as 0.046 Å⁻¹ would at the largest α. The spins keep mostly to one axis, along [1 0 0]. Their component along it makes up 95% of their squared length, with each direction of k weighted by its splitting squared. But the spin–orbit field that splits the branches keeps less to one axis than the spins do, since they follow it more fully along some axes than along others. The field's share, which is the largest α² over the sum of α² along α's three principal axes, is 79%, and counts as the overall share. Rashba's pattern makes up 46% of the spins' squared length, with the same weights.", "Spins at the conduction edge: the band's two branches lie 296 meV apart. The edge lies 0.199 Å⁻¹ from the zone-boundary point k = (0, 0, 0.5), where time reversal makes them meet, and 331 meV lower than the band there. That is more than the splitting, so the edge has been moved by something else, and no linear coefficient describes it. Close to that point the band's branches part by 2αk, with α of 2.12 eV Å along [3 0 1], 0.63 along [0 1 0], and next to nothing at right angles to both, which doesn't count as the edge's."]}, "run_times": {"this_property": ["r²SCAN single point, 2 runs (6 atoms): 8 s (48 k-points) and 18 s (200 k-points) on 4 vCPUs (AMD EPYC).", "r²SCAN single point with band energies, 4 runs (6 atoms, 48 k-points): from 10 s (bands at 11 k-points) to 22 s (bands at 93 k-points) on 4 vCPUs (AMD EPYC), summing to 66 s.", "r²SCAN+SOC single point with band energies (6 atoms, 48 k-points, with a search for the band edges over many further k-points): 24 s on 16 vCPUs (AMD EPYC).", "Together these used 13 vCPU-minutes."]}}